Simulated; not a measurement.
{"guest": "F", "face": "RuAl(110)", "about": "F in place of Ru, from the face inwards. That bears on whether it gathers at the face of a growing film of RuAl, or is buried in it. The face was cut from the crystal with a = 2.99 Å, with Al and Ru outermost. In r²SCAN+rVV10 a thinner clean slab has a lower magnetic state, which isn't used.", "method": "Plane-wave PAW DFT in VASP 6.6.1, with its usual datasets at 450 eV. rev-vdW-DF2 made the structures, from the proposals of the learned potential PET-MAD. RPBE, BEEF-vdW and r²SCAN+rVV10 are single points on those, with all lengths scaled to each one's own lattice. The face is an ideal one, in a small cell with no other defect, and energies are electronic unless they say otherwise. The slab is Al36Ru36, 10.6 Å thick with its lowest 24 atoms held, in a cell of 0.76 nm² by 24.1 Å. Its k-mesh is 3×3 for structures and 4×4 shifted for energies, which are extrapolated from a Gaussian smearing of 0.2 eV, and have a dipole correction. The slab's runs have no spin, and each state was tested for a magnet from one start in rev-vdW-DF2. Against rev-vdW-DF2's, lengths are +1.0% in RPBE, +0.6% in BEEF-vdW, -0.4% in r²SCAN+rVV10. The guest is counted from HF less ½ H2, in the gas, and the atom that it replaces from solid Ru, which needn't be in equilibrium with this compound.", "search": "One Ru atom was replaced in each of 3 of its planes. At each site, PET-MAD relaxed 32 starts up to 1.5 Å off the site, and DFT the lowest one or two that stayed within 2.4 Å of it and left the other atoms on theirs. Any structure in which whole planes of the film had slid was set aside, even if lower, since these values are for the unfaulted film. The guest may be lower between the atoms, on top of the face, or where a neighbour has filled the site, none of which is sought here, and nor is any barrier.", "known_errors": ["Our check against measurements, mostly quoted ones, had only lone atoms in pure metals, with no halogen and only two on a lattice site. It added the interstitials' zero-point energies. For the deepest H's energy against the enthalpy of solution in the bulk, in 14 cases (H), rev-vdW-DF2 was off by a mean 0.11 eV (24% of their mean size), and by 21% in the changes between them, which met our mark. The first figure is 42% in RPBE, 52% in BEEF-vdW and 23% in r²SCAN+rVV10. For the face's state against the deepest, beside the enthalpy of segregation, in 15 cases (C, S, Si and H), rev-vdW-DF2 was off by a mean 0.29 eV (23% of their mean size), and by 56% in the changes between them, which missed our mark. The first figure is 25% in RPBE, 25% in BEEF-vdW and 30% in r²SCAN+rVV10. Those on a lattice site were off by 0.70 eV (50%) and 0.75 eV (79%), against measurements that we had marked beforehand as weak.", "In random samples, the differences between a case's states and tops moved by a mean 0.01 eV (1% of their mean size) and at most 0.10 eV, in 174 cases, with two more k-points each way in rev-vdW-DF2. Lone atoms' formation energies then moved by a mean 0.01 eV (1% of their mean size) and at most 0.14 eV, in 171 cases. The Bader charges' grid wasn't tested.", "Our DFT code, a second code with its own datasets, differed on the energies between states and tops by a mean 0.02 eV (1% of their mean size) and at most 0.14 eV, in 122 cases, and in r²SCAN+rVV10 by a mean 0.02 eV (1% of their mean size) and at most 0.15 eV, in 122 cases. It didn't repeat the formation energies.", "On lattice sites, a larger slab moved those differences in rev-vdW-DF2 by a mean 0.11 eV (13% of their mean size) and at most 0.53 eV, in 18 cases, and the formation energies by a mean 0.09 eV (5% of their mean size) and at most 0.59 eV, in 20 cases.", "Between the atoms, a larger slab moved those differences in rev-vdW-DF2 by a mean 0.08 eV (4% of their mean size) and at most 0.37 eV, in 9 cases, and the formation energies by a mean 0.05 eV (4% of their mean size) and at most 0.20 eV, in 9 cases.", "With three times the starts, on the same potential, 1 of 119 states and 1 of 15 tops were new or over 0.05 eV lower."], "sites": [{"site_under_the_outermost_atoms_Å": 0.0, "the_guest_lies": "beside or over the vacancy, rather than in it", "formation_energy_eV": {"rev-vdW-DF2": -0.92, "RPBE": -0.51, "BEEF-vdW": -0.69, "r²SCAN+rVV10": -0.89, "range": "0.41 eV, 54% of their mean size", "signs": "agree"}, "energy_over_that_at_4.2_Å_eV": {"rev-vdW-DF2": -3.25, "RPBE": -3.27, "BEEF-vdW": -3.28, "r²SCAN+rVV10": -3.46, "range": "0.21 eV, 6% of their mean size", "signs": "agree"}, "in_rev-vdW-DF2": {"move_off_the_site_Å": 2.32, "height_over_the_clean_face's_outermost_atoms_Å": 1.32, "nearest_neighbours_Å": {"Al": [1.76]}, "bader_charge_e": -0.84, "largest_move_of_a_film_atom_Å": 0.15, "it_and_its_neighbours_Å": "F 0.00 0.00 1.32; Al 1.13 0.50 0.06"}}, {"site_under_the_outermost_atoms_Å": 2.1, "the_guest_lies": "beside or over the vacancy, rather than in it", "formation_energy_eV": {"rev-vdW-DF2": 1.76, "RPBE": 2.25, "BEEF-vdW": 2.07, "r²SCAN+rVV10": 2.03, "range": "0.49 eV, 24% of their mean size", "signs": "agree"}, "energy_over_that_at_4.2_Å_eV": {"rev-vdW-DF2": -0.57, "RPBE": -0.51, "BEEF-vdW": -0.52, "r²SCAN+rVV10": -0.54, "range": "0.06 eV, 11% of their mean size", "signs": "agree"}, "in_rev-vdW-DF2": {"move_off_the_site_Å": 0.87, "height_over_the_clean_face's_outermost_atoms_Å": -2.34, "nearest_neighbours_Å": {"Al": [2.05, 2.06, 2.49], "Ru": [2.32]}, "bader_charge_e": -0.95, "largest_move_of_a_film_atom_Å": 0.12, "it_and_its_neighbours_Å": "F 0.00 0.00 -2.34; Al 1.59 1.28 -2.09; Al -0.44 0.59 -4.27; Ru -0.96 2.09 -2.11; Al -2.48 -0.13 -2.09"}}, {"site_under_the_outermost_atoms_Å": 4.2, "the_guest_lies": "beside or over the vacancy, rather than in it", "formation_energy_eV": {"rev-vdW-DF2": 2.33, "RPBE": 2.76, "BEEF-vdW": 2.59, "r²SCAN+rVV10": 2.57, "range": "0.43 eV, 17% of their mean size", "signs": "agree"}, "in_rev-vdW-DF2": {"move_off_the_site_Å": 0.88, "height_over_the_clean_face's_outermost_atoms_Å": -5.1, "nearest_neighbours_Å": {"Al": [1.99, 1.99]}, "bader_charge_e": -0.95, "largest_move_of_a_film_atom_Å": 0.07, "it_and_its_neighbours_Å": "F 0.00 0.00 -5.10; Al 0.51 -1.45 -6.37; Al -0.52 1.45 -6.37"}}], "run_times": ["rev-vdW-DF2 single points on a crystal at several volumes in VASP, 2 runs (2 atoms): 370 to 379 s each on 16 vCPUs (AMD EPYC).", "RPBE single points on a crystal at several volumes in VASP, 2 runs (2 atoms): 29 to 45 s each on 16 vCPUs (AMD EPYC).", "BEEF-vdW single points on a crystal at several volumes in VASP, 2 runs (2 atoms): 378 to 384 s each on 16 vCPUs (AMD EPYC).", "r²SCAN+rVV10 single points on a crystal at several volumes in VASP, 2 runs (2 atoms): 96 to 132 s each on 16 vCPUs (AMD EPYC).", "a search with the learned potential PET-MAD, 4 runs (72 atoms): 50 to 85 s each on 16 vCPUs (AMD EPYC).", "rev-vdW-DF2 relaxation of a slab in VASP, with the learned potential PET-MAD choosing the steps, 8 runs (72 atoms): 642 to 1,461 s each on 16 vCPUs (AMD EPYC, Intel Xeon).", "rev-vdW-DF2 single point on a slab in VASP, with Bader's charges by critic2, 7 runs (72 atoms): 630 to 1,292 s each on 16 vCPUs (AMD EPYC, Intel Xeon).", "RPBE, BEEF-vdW and r²SCAN+rVV10 single points on a slab in VASP, 4 runs (72 atoms): 2,503 to 4,613 s each on 16 vCPUs (AMD EPYC, Intel Xeon).", "rev-vdW-DF2 test for spin in VASP, 4 runs (72 atoms): 2,309 to 2,749 s each on 16 vCPUs (AMD EPYC, Intel Xeon).", "rev-vdW-DF2 relaxation of a molecule, and its single points in four functionals, in VASP, 2 runs (2 atoms): 132 to 278 s each on 16 vCPUs (AMD EPYC, Intel Xeon)."]}